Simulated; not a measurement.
{"formula": "Cu2ZnAlSe4", "space_group": "I-42m", "property": "relaxed structure and formation energy", "method": {"name": "r²SCAN", "program": "dft", "known_error": "On compounds other than oxides and halides in our tests, it missed measured formation enthalpies by 0.06 eV per atom and volumes by 1.6% on average. Its competing phases and elements may have used any of our builds. Put on one zero, their energies agreed within 0.13 meV per atom in nine of ten, but about one magnetic run in fifty ended in another state."}, "notes": ["A learned potential took the relaxation's first steps, and DFT finished it. No distortion of lower symmetry was looked for, except any that an order of spins or orbitals brings, so the crystal may be unstable against one.", "The hull is built from a list of measured and predicted phases of these elements, in the same method. Most of those were relaxed by a learned potential and then loosely by DFT, which in a few left the potential's cell as it was.", "In our tests the cohesive energies of 22 transition metals missed by 0.4 eV per atom on average, and a compound carries its elements' errors in proportion.", "The states at the Fermi level are averaged over about 0.1 eV.", "The formation energy is relative to fcc Cu, hcp Zn, fcc Al and trigonal Se.", "Our list of phases has no other structure of this formula, so none was compared."], "values": {"formation_energy_eV_per_atom": -0.63, "energy_above_hull_meV_per_atom": 13, "cohesive_energy_eV_per_atom": 3.5, "band_gap_eV": 0.0, "states_at_fermi_level_per_eV_per_atom": 0.66, "unenhanced_sommerfeld_coefficient_mJ_per_K2_per_mol_of_atoms": 1.57, "density_g_per_cm3": 5.15, "volume_Å3_per_atom": 21.58, "magnetic_order": "none", "dimensions_of_bonding": 3, "is_polar": false, "nearest_neighbours_Å": {"Al–Se": 2.4, "Cu–Se": 2.4, "Zn–Se": 2.45}, "neighbours": {"Cu": "4 Se at 2.40 Å [CuSe₄ tetrahedron]", "Zn": "4 Se at 2.45 Å [ZnSe₄ tetrahedron]", "Al": "4 Se at 2.40 Å [AlSe₄ tetrahedron]", "Se": "2 Cu at 2.40 Å, 1 Al at 2.40 Å and 1 Zn at 2.45 Å"}, "shortest_distances_of_other_pairs_Å": {"Cu–Cu": 3.9, "Zn–Al": 3.9, "Cu–Zn": 3.95, "Cu–Al": 3.95}, "lowest_mixture_of_other_formulas": [{"formula": "Cu2AlSe3", "space_group": "Cc", "share_of_atoms": 0.75, "formation_energy_eV_per_atom": -0.573, "structure_is_from": "OQMD"}, {"formula": "ZnSe", "space_group": "F-43m", "share_of_atoms": 0.25, "formation_energy_eV_per_atom": -0.851, "structure_is_from": "the Materials Project"}], "energy_above_that_mixture_meV_per_atom": 13}, "structure": {"cell": {"a": 5.522, "c": 11.322}, "sites": [["Cu", "4d", 0, 0.5, 0.25], ["Zn", "2a", 0, 0, 0], ["Al", "2b", 0, 0, 0.5], ["Se", "8i", 0.2465, 0.2465, 0.3727]], "relaxed_in": "r²SCAN", "before_relaxation": {"source": "a calculated one from the Alexandria database", "space_group": "I-42m", "cell": {"a": 5.582, "c": 11.443}, "sites": [["Cu", "4d", 0, 0.5, 0.25], ["Zn", "2a", 0, 0, 0], ["Al", "2b", 0, 0, 0.5], ["Se", "8i", 0.246, 0.246, 0.3724]]}}, "notes_on_the_results": {"notes": ["Through its 4 Se, Cu shares corners with 4 Cu (Cu–Se–Cu 109°), 4 Zn and 4 Al. Through its 4 Se, Zn shares corners with 8 Cu and 4 Al. Through its 4 Se, Al shares corners with 8 Cu and 4 Zn.", "No lower state came from starting with parallel or opposed spins. The first, coarse run had moments, which died in the relaxation."]}, "run_times": {"relaxation_and_ground_state": ["The learned potential PET-MAD, first guess at the structure, which DFT may not use (8 atoms): 14 s on 4 vCPUs (AMD EPYC).", "r²SCAN single point, 10 runs: from 11 s (8 atoms, 75 k-points, spin-polarised) to 32 s (16 atoms, 100 k-points, spin-polarised, light settings) on 4 vCPUs (AMD EPYC), summing to 3.2 min.", "r²SCAN single point, 2 runs (16 atoms, 128 k-points, spin-polarised, light settings): 17 s each on 16 vCPUs (AMD EPYC).", "r²SCAN relaxation, 2 runs (8 atoms, 245 k-points, spin-polarised, 5 steps): 10 to 15 s each on 16 vCPUs (AMD EPYC).", "r²SCAN single point with band energies (8 atoms, 245 k-points, bands at 114 k-points): 26 s on 4 vCPUs (AMD EPYC).", "Together these used 31 vCPU-minutes."]}}